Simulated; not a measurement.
{"formula": "GaOF", "space_group": "P4_12_12", "property": "Pockels effect", "method": {"name": "r²SCAN perturbation theory for χ⁽²⁾, the Raman tensors, the Born charges and the vibrations at Γ, in a clamped cell at 0 K and at low optical frequency", "program": "The DFT code, with our own scripts for combining those by Veithen, Gonze and Ghosez's formula", "known_error": "In our tests on ten bulk crystals with gaps over 1.5 eV in r²SCAN, a main entry was typically 16% from the measured one and 0.6 to 1.3 times it, but three or four times off against films of AlN and GaN, and other entries were rougher."}, "notes": ["r is in Voigt's notation, with x, y and z along a, b and c. Symmetry gives the entries that aren't listed, and all change sign in the inverted crystal.", "Each largest value is over all polarisations of the light and directions of the field. The field's sense, which isn't given, is the one that makes r positive, and its parts' signs follow that.", "A field E changes the refractive index n by −n³rE/2.", "The remaining notes are on the crystal's structure and ground state.", "The gap in r²SCAN is typically 20 to 30% too narrow, by our tests."], "values": {"largest_r_pm_per_V": 0.13, "largest_n3r_pm_per_V": 0.64, "largest_n3r_over_the_permittivity_along_the_field_pm_per_V": 0.08, "of_the_largest_r": {"light_polarised": "at θ = 45° from z, at any φ", "field": "at θ = 90° from z and at the light's φ plus 90°", "electrons_part_pm_per_V": 0.0, "ions_part_pm_per_V": 0.13, "clamped_permittivity_along_the_field": 7.68, "vibrations_that_give_most": [{"frequency_cm-1": 269, "part_pm_per_V": 0.17, "kinetic_energy": "55% on O, 24% on Ga and 21% on F"}, {"frequency_cm-1": 315, "part_pm_per_V": -0.16, "kinetic_energy": "71% on F and 23% on O"}, {"frequency_cm-1": 252, "part_pm_per_V": 0.12, "kinetic_energy": "70% on Ga and 25% on F"}]}, "r_pm_per_V": {"r41": 0.13}, "electrons_parts_pm_per_V": {"r41": 0.0}, "ions_parts_pm_per_V": {"r41": 0.13}, "refractive_indices_for_light_polarised": {"across c": 1.685, "along c": 1.752}}, "structure": {"cell": {"a": 4.886, "c": 5.604}, "sites": [["Ga", "4a", 0.0648, 0.0648, 0], ["O", "4a", 0.3328, 0.3328, 0], ["F", "4a", 0.6895, 0.6895, 0]], "relaxed_in": "r²SCAN", "starting_structure": "a calculated one, made by putting other elements into a structure from the Materials Project or the Crystallography Open Database and relaxing it with the learned potential PET-OMat"}, "ground_state": {"method": "r²SCAN", "program": "dft", "energy_above_hull_meV_per_atom": 14, "magnetic_order": "none"}, "notes_on_the_results": {"notes": ["The electrons' response keeps r²SCAN's own gap, which is about 3.8 eV on its k-mesh, though a mesh can miss the band edges. The cell is clamped, as above its acoustic resonances, so the part that a piezoelectric strain adds is left out.", "The product n³r is largest for about the same light and field as r.", "The ratio of n³r to the clamped permittivity along the field is largest for about the same light and field as r."]}, "run_times": {"this_property": ["r²SCAN DFPT Raman tensors and χ⁽²⁾ with their ground state (12 atoms, 48 k-points, 5×5×5 k-mesh for the density and further k-points of its own for the field's response): 46 s on 16 vCPUs (Intel Xeon).", "r²SCAN DFPT Γ-point phonons, permittivity and Born charges with their ground state (12 atoms, 64 k-points, further k-points of its own for the field's response): 13 s on 16 vCPUs (AMD EPYC).", "Together these used 16 vCPU-minutes."]}}